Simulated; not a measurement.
{"formula": "In2SnO5", "space_group": "Cmcm", "property": "lattice thermal conductivity", "of": {"temperature_K": 600}, "method": {"name": "the phonons' Boltzmann equation with three-phonon, four-phonon and isotope scattering, and wave-like tunnelling between branches, on forces from r²SCAN", "program": "The DFT code, phono3py 4.13 and FourPhonon 1.3, with our own scripts for the force constants", "known_error": "In our test of r²SCAN near 300 K on 7 crystals with such strongly damped phonons, it was typically a factor of 1.4 from the measured value, and mostly too low."}, "notes": ["The crystal is taken as perfectly ordered, and any mixing of its elements on one kind of site, as in a solid solution, would usually lower the conductivity, and greatly if their masses differ widely.", "The conductivity is a mean over directions, for the perfect lattice as it is at 0 K, whether or not that survives to this temperature.", "The force constants were fitted to the forces in 86 randomly displaced supercells, with Born charges found by perturbation theory with r²SCAN.", "The strongest bonds set the cubic forces' share, which says little of a loosely held atom.", "The carriers' medians are weighted by the heat that each mode carries, and that of the free path needn't be the product of the other two. These medians follow whichever modes still carry the heat, so more scattering can raise them.", "Branches are counted from the lowest at each wavevector.", "The phonons' mesh has 550 wavevectors, and a listed mode's share of the heat is that of all its equivalent wavevectors together. The modes nearest Γ also stand for the longer waves that the mesh misses, so their shares, and those of the lowest frequencies, depend on the mesh. The four-phonon rates are sampled at random, so the lifetime and share of a mode that is scattered mostly that way can be far off.", "Tunnelling between branches is in the conductivity, and is left out of the shares of the heat and of the medians.", "The grains' walls are taken to scatter every phonon. The values by axis within one grain have the bulk crystal's tunnelling.", "Wavevectors q are in the reciprocal axes of the conventional cell. After ≡ comes the shortest equivalent one.", "The values leave out spin–orbit coupling.", "The remaining notes are on the crystal's structure and ground state.", "The gap of an oxide of Zn, Cd, In or tetravalent Sn in r²SCAN is often half the real one."], "caution": "Some of these results are doubtful; see the notes after them.", "structure": {"cell": {"a": 4.019, "b": 10.726, "c": 10.5}, "sites": [["Sn", "4c", 0, 0.182, 0.25], ["In", "8f", 0, 0.1379, 0.5668], ["O", "4c", 0, 0.7451, 0.25], ["O", "8f", 0, 0.0503, 0.1158], ["O", "8f", 0, 0.2995, 0.0866]], "relaxed_in": "r²SCAN", "starting_structure": "a guess, made by putting other elements into a known structure and scaling its cell"}, "values": {"conductivity_W_per_m_K": 4.1, "conductivity_by_axis_W_per_m_K": {"a": 3.9, "b": 3.2, "c": 5.2}, "isotopically_pure_conductivity_W_per_m_K": 4.1, "conductivity_in_100_nm_grains_W_per_m_K": 3.1, "conductivity_by_axis_within_one_100_nm_grain_W_per_m_K": {"a": 3.1, "b": 2.4, "c": 3.9}, "frequency_below_which_heat_is_carried_in_100_nm_grains_cm-1": {"50%": 75, "90%": 243}, "percent_of_heat_by_the_lowest_three_branches_in_100_nm_grains": 58, "lattice_thermal_diffusivity_mm2_per_s": 1.5, "isochoric_heat_capacity_MJ_per_m3_K": 2.73, "heat_carriers": {"median_free_path_nm": 24, "median_speed_km_per_s": 3.0, "median_lifetime_ps": 6.3, "percent_of_heat_capacity_that_carries_half_the_heat": 0.77}, "frequency_below_which_heat_is_carried_cm-1": {"50%": 61, "90%": 201}, "percent_of_heat_by_frequency_cm-1": {"0 to 50": 40, "50 to 100": 36, "100 to 150": 6, "150 to 200": 8, "200 to 250": 3, "250 to 300": 0, "300 to 350": 1, "350 to 400": 1, "over 400": 5}, "percent_of_heat_by_branch": {"1": 23, "2": 28, "3": 17, "4": 5, "5": 4, "6": 0, "7 to 48": 22}, "modes_that_carry_the_most_heat": [{"branch": 2, "at": "q = (0, 0, 1/5)", "equivalent_wavevectors": 2, "frequency_cm-1": 21, "speed_km_per_s": 3.3, "lifetime_ps": 110, "percent_of_heat": 3.8}, {"branch": 2, "at": "q = (0, 1/5, 1/5)", "equivalent_wavevectors": 4, "frequency_cm-1": 32, "speed_km_per_s": 3.5, "lifetime_ps": 45, "percent_of_heat": 3.1}, {"branch": 2, "at": "q = (1/11, 1/5, 1/5)", "equivalent_wavevectors": 8, "frequency_cm-1": 37, "speed_km_per_s": 3.3, "lifetime_ps": 26, "percent_of_heat": 3.0}, {"branch": 2, "at": "q = (1/11, 0, 0)", "equivalent_wavevectors": 2, "frequency_cm-1": 25, "speed_km_per_s": 3.2, "lifetime_ps": 65, "percent_of_heat": 2.7}, {"branch": 1, "at": "q = (0, 1/5, 1/5)", "equivalent_wavevectors": 4, "frequency_cm-1": 24, "speed_km_per_s": 3.0, "lifetime_ps": 43, "percent_of_heat": 2.2}, {"branch": 3, "at": "q = (1/11, 1/5, 1/5)", "equivalent_wavevectors": 8, "frequency_cm-1": 69, "speed_km_per_s": 5.5, "lifetime_ps": 6.3, "percent_of_heat": 2.1}, {"branch": 3, "at": "q = (1/11, 0, 1/5)", "equivalent_wavevectors": 4, "frequency_cm-1": 61, "speed_km_per_s": 6.0, "lifetime_ps": 8.9, "percent_of_heat": 2.0}, {"branch": 3, "at": "q = (0, 1/5, 0)", "equivalent_wavevectors": 2, "frequency_cm-1": 41, "speed_km_per_s": 6.5, "lifetime_ps": 14, "percent_of_heat": 1.8}], "heat_capacity_weighted_anharmonic_linewidth_percent_of_frequency": 6.1, "cubic_forces_at_classical_thermal_displacements_percent_of_harmonic": 21, "four_phonon_percent_of_heat_carrying_phonons_scattering": 16, "tunnelling_percent_of_conductivity": 14}, "ground_state": {"method": "r²SCAN", "program": "dft", "energy_above_hull_meV_per_atom": 58, "magnetic_order": "none"}, "notes_on_the_results": {"notes": ["The conductivity would be 20% higher without four-phonon scattering, and unchanged in the relaxation-time approximation.", "Our own correction for the longest sound waves, which phono3py's mesh samples poorly, gives 12% of the conductivity.", "Tunnelling isn't calculated again for the mean values without four-phonon scattering, with one isotope of each element and in grains, but is held at 0.56 W/(m K).", "By the fitted force constants, the lowest optical mode at Γ is 88 cm⁻¹, moving the atoms mostly along a, with 54% of its kinetic energy on Sn, 34% on In and 13% on O; and the lowest mode of the waves that double the cell, at the zone-boundary point q = (1, 0, 0) ≡ (0, 1, 0), is 40 cm⁻¹, moving the atoms mostly along a, with 56% of its kinetic energy on In, 28% on Sn and 15% on O.", "At 600 K its phonons are strongly damped. Heat then also shifts their frequencies, which is left out, and can change the value by a third or more.", "A separate calculation of its harmonic spectrum, by frozen waves, found no imaginary mode at its own wavevectors."]}, "run_times": {"this_property": ["Drawing of randomly displaced supercells: 1 s on 4 vCPUs (Intel Xeon).", "r²SCAN single point, 86 runs: from 9 s (48 atoms, 12 k-points) to 56 s (80 atoms, 24 k-points) on 16 vCPUs (AMD EPYC), summing to 26 min.", "r²SCAN single point, 4 runs (48 atoms, 2×2×2 k-mesh): 20 s each on 4 vCPUs (AMD EPYC), summing to 80 s.", "r²SCAN DFPT permittivity and Born charges with their ground state (16 atoms, 80 k-points, further k-points of its own for the field's response): 47 s on 16 vCPUs (AMD EPYC).", "phono3py and FourPhonon, phonon Boltzmann transport with three-phonon scattering and randomly sampled four-phonon processes, after a fit of force constants to given forces (16 atoms, 550 three-phonon q-points): 4.2 min on 16 vCPUs (AMD EPYC).", "Together these used 8.2 vCPU-hours."]}}